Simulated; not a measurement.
{"formula": "Zr3Co2Au", "space_group": "P4/mmm", "property": "magnetic ground state among collinear orders", "method": {"name": "r²SCAN", "program": "dft", "known_error": "On metals of V to Ni other than oxides and halides in our tests, it told rightly whether a magnet has a net moment or is an antiferromagnet in 82 of 96, made strong magnets' net moments 14% too large on average, and gave moments to 13 of 22 that have no magnetic order. Its competing phases and elements may have used any of our builds. Put on one zero, their energies agreed within 0.13 meV per atom in nine of ten, but about one magnetic run in fifty ended in another state."}, "notes": ["The moments are spins alone, and a site's is that within a sphere whose radius is about 0.4 of its atom's shortest bond.", "A label such as Zr1 counts that element's sites, in the structure's order.", "The values with spin–orbit coupling rest on a further run, with no atom moved and the spins started along c. All the others leave it out.", "r²SCAN puts the magnetic metals Cr, Fe and Co too low in energy beside many of their compounds, so one that has been made can seem unstable, most of all where that element is among its competing phases.", "Plain r²SCAN's moments in the antiferromagnetic metals that we tested were about right where the measured ones are large, but 1 to 2 μB too high where those are about 2 μB or less. Plain r²SCAN also gives moments, small or large, to many metals that have no magnetic order."], "caution": "Some of these results are doubtful; see the notes after them.", "values": {"magnetic_order": "antiferromagnetic", "kind_of_order_is_decided_in_this_method": false, "net_moment_μB_per_formula_unit": 0.0, "site_moments_μB": {"Zr1": [0.21, -0.21], "Co": [1.58, -1.58]}, "with_spin_orbit": {"sizes_of_spin_moments_μB": {"Zr": {"from": 0.02, "to": 0.22}, "Co": 1.57}}, "without_it_on_the_same_k_points": {"sizes_of_spin_moments_μB": {"Zr": {"from": 0.02, "to": 0.22}, "Co": 1.58}}, "list_of_orders": [{"order": "the ground state's order (spins opposed in none of the Co–Co pairs at 3.20 Å, none at 4.52 Å, none at 7.14 Å and all at 7.18 Å)", "energy_meV_per_magnetic_atom": -1.5}, {"order": "parallel spins", "energy_meV_per_magnetic_atom": 0}, {"order": "spins opposed in 1/5 of the Co–Co pairs at 3.20 Å, half at 4.52 Å, 1/3 at 7.14 Å and all at 7.18 Å", "energy_meV_per_magnetic_atom": 1.3}, {"order": "spins opposed in 1/5 of the Co–Co pairs at 3.20 Å, half at 4.52 Å, 1/3 at 7.14 Å and none at 7.18 Å", "energy_meV_per_magnetic_atom": 14.4}, {"order": "spins opposed in all of the Co–Co pairs at 3.20 Å, none at 4.52 Å, all at 7.14 Å and all at 7.18 Å", "energy_meV_per_magnetic_atom": 68}]}, "structure": {"cell": {"a": 3.22, "c": 10.223}, "sites": [["Zr", "1a", 0, 0, 0], ["Zr", "2g", 0, 0, 0.3131], ["Co", "2h", 0.5, 0.5, 0.1551], ["Au", "1d", 0.5, 0.5, 0.5]], "relaxed_in": "r²SCAN", "starting_structure": "a calculated one from the Alexandria database"}, "ground_state": {"method": "r²SCAN", "program": "dft", "energy_above_hull_meV_per_atom": 38}, "notes_on_the_results": {"notes": ["By their coarse meshes of k-points, the list's energies can be several meV off.", "The magnetic order is undecided, since the lowest states are too close to rank with confidence. One of them has a net moment of 2.4 μB per formula unit, and the values are for another. Spins are parallel out to 6.44 Å, and opposed in all of the Co–Co pairs at 7.05 Å and in none at 7.18 Å. The spins form (001) layers 3.2 to 7.1 Å apart, two up and two down.", "This is the lowest state found from 14 collinear starts. The list's distances and energies, per Co, are from rougher runs with fewer k-points, on the structure relaxed from parallel spins. With the two compared states relaxed and with the full k-points, this state lies 3.5 meV per Co below parallel spins. The list leaves out further states, from +19.8 up."]}}